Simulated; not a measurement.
{"formula": "C13H10O4S2", "space_group": "P2_1/m", "property": "relaxed structure and formation energy", "method": {"name": "r²SCAN+rVV10", "program": "dft", "known_error": "On molecular and organic crystals with hydrogen in our tests, none with a Hubbard U, it put 14 formation energies 0.1 eV per atom below their measured enthalpies, and made volumes 5% too small, on average. Its competing phases and elements may have used any of our builds. Put on one zero, their energies agreed within 0.13 meV per atom in nine of ten, but about one magnetic run in fifty ended in another state."}, "notes": ["The hull is built from a list of measured and predicted phases of these elements, in the same method. Most of those were relaxed by a learned potential and then loosely by DFT, which in a few left the potential's cell as it was.", "The formation energy leaves out zero-point energy, which matters with so much hydrogen.", "The cohesive energy is relative to free atoms, and not to free molecules.", "An organic compound can lie far above the hull and still keep, since its bonds change only over high barriers.", "The groups are judged by their atoms' distances, and leave out bonds to metals.", "A label such as C1 counts that element's sites, in the structure's order.", "The formation energy is relative to graphite, H₂ molecules, O₂ molecules and orthorhombic S₈.", "Our list of phases has no other structure of this formula, so none was compared.", "In a crystal of molecules, the gap in r²SCAN+rVV10 was typically 35 to 45% narrower than by G₀W₀ in our tests."], "structure": {"cell": {"a": 7.293, "b": 6.633, "c": 12.275, "beta": 90.66}, "sites": [["C", "2e", -0.0019, 0.25, 0.307], ["C", "2e", 0.0051, 0.25, 0.4252], ["C", "2e", 0.0879, 0.25, 0.647], ["C", "2e", 0.1564, 0.25, 0.1422], ["C", "2e", 0.1662, 0.25, 0.2561], ["C", "2e", 0.187, 0.25, 0.4638], ["C", "2e", 0.2322, 0.25, 0.5731], ["C", "2e", 0.4535, 0.25, 0.8793], ["C", "2e", 0.659, 0.25, 0.8737], ["C", "2e", 0.8631, 0.25, 0.4994], ["C", "2e", 0.9068, 0.25, 0.6101], ["C", "2e", 0.9148, 0.25, 0.9937], ["C", "2e", 0.976, 0.25, 0.1073], ["H", "2e", 0.1152, 0.25, 0.7339], ["H", "2e", 0.2706, 0.25, 0.0867], ["H", "2e", 0.3738, 0.25, 0.6004], ["H", "2e", 0.3977, 0.25, 0.7966], ["H", "2e", 0.7215, 0.25, 0.4716], ["H", "2e", 0.7963, 0.25, 0.6681], ["H", "4f", 0.2884, 0.6169, 0.1677], ["H", "4f", 0.4022, 0.1159, 0.9206], ["O", "2e", 0.0184, 0.25, 0.9169], ["O", "2e", 0.7311, 0.25, 0.9845], ["O", "4f", 0.4477, 0.0642, 0.3509], ["S", "2e", 0.3441, 0.25, 0.3543], ["S", "2e", 0.8231, 0.25, 0.2142]], "relaxed_in": "r²SCAN+rVV10", "before_relaxation": {"source": "a measured one from the Crystallography Open Database", "space_group": "P2_1/m", "cell": {"a": 7.377, "b": 6.8, "c": 12.369, "beta": 91.42}, "sites": [["C", "2e", 0.0012, 0.25, 0.3069], ["C", "2e", 0.0076, 0.25, 0.4252], ["C", "2e", 0.0911, 0.25, 0.6448], ["C", "2e", 0.1547, 0.25, 0.1443], ["C", "2e", 0.1658, 0.25, 0.2577], ["C", "2e", 0.1883, 0.25, 0.464], ["C", "2e", 0.2331, 0.25, 0.573], ["C", "2e", 0.4594, 0.25, 0.8806], ["C", "2e", 0.6611, 0.25, 0.8746], ["C", "2e", 0.8692, 0.25, 0.4976], ["C", "2e", 0.9115, 0.25, 0.6079], ["C", "2e", 0.916, 0.25, 0.9952], ["C", "2e", 0.9768, 0.25, 0.1088], ["H", "2e", 0.113, 0.25, 0.718], ["H", "2e", 0.24, 0.25, 0.104], ["H", "2e", 0.358, 0.25, 0.598], ["H", "2e", 0.417, 0.25, 0.815], ["H", "2e", 0.756, 0.25, 0.48], ["H", "2e", 0.818, 0.25, 0.661], ["H", "4f", 0.296, 0.633, 0.16], ["H", "4f", 0.422, 0.133, 0.921], ["O", "2e", 0.0169, 0.25, 0.9204], ["O", "2e", 0.7346, 0.25, 0.985], ["O", "4f", 0.4433, 0.07, 0.3527], ["S", "2e", 0.3425, 0.25, 0.3559], ["S", "2e", 0.8264, 0.25, 0.214]]}}, "values": {"formation_energy_eV_per_atom": -0.218, "energy_above_hull_meV_per_atom": 246, "cohesive_energy_eV_per_atom": 5.08, "band_gap_eV": 2.42, "gap_is_direct": true, "least_direct_gap_eV": 2.42, "density_g_per_cm3": 1.65, "volume_Å3_per_atom": 10.24, "magnetic_order": "none", "covalent_groups_of_non_metals_per_formula_unit": {"C13H10O4S2": 1}, "dimensions_of_bonding": 0, "is_polar": false, "nearest_neighbours_Å": {"C–H": 1.08, "C–O": 1.21, "C–C": 1.38, "O–S": 1.45, "C–S": 1.7}, "neighbours": {"C1, C5, C6 and C13": "2 C at 1.38 to 1.46 Å (115 to 125° apart) and 1 S at 1.70 to 1.78 Å", "C2": "3 C (1 at 1.39, 1 at 1.40 and 1 at 1.45 Å)", "C3, C4, C7, C10 and C11": "1 H at 1.08 Å and 2 C at 1.38 to 1.40 Å (C–C–C 110 to 122°)", "C8": "3 H at 1.09 Å and 1 C at 1.50 Å", "C9": "2 H at 1.09 Å (108° apart), 1 O at 1.45 Å and 1 C at 1.50 Å (O–C–C 108°)", "C12": "2 O at 1.21 and 1.34 Å and 1 C at 1.46 Å", "H1, H2, H3, H4, H5, H6, H7 and H8": "1 C at 1.08 to 1.09 Å", "O1": "1 C at 1.21 Å", "O2": "2 C at 1.34 and 1.45 Å (115° apart)", "O3": "1 S at 1.45 Å", "S1": "2 O at 1.45 Å (117° apart) and 2 C at 1.76 and 1.78 Å", "S2": "2 C at 1.70 and 1.73 Å (91° apart)"}, "lowest_mixture_of_other_formulas": [{"formula": "C", "share_of_atoms": 0.431}, {"formula": "H2O", "space_group": "R-3", "share_of_atoms": 0.414, "formation_energy_eV_per_atom": -1.067, "structure_is_from": "the Materials Project"}, {"formula": "CH4", "space_group": "I-43m", "share_of_atoms": 0.086, "formation_energy_eV_per_atom": -0.258, "structure_is_from": "the Materials Project"}, {"formula": "S", "share_of_atoms": 0.069}], "energy_above_that_mixture_meV_per_atom": 246}, "measured": ["Measured at 173 K: a = 7.377 Å, b = 6.800 Å, c = 12.369 Å and β = 91.42° (Journal of Organic Chemistry, 2009; COD 4024839). The relaxed volume is 4.3% smaller. In the measured cell, the relaxed fractional coordinates put every atom but H within 0.06 Å of its measured place, and every H within 0.32 Å. A measured place of H is often rough, above all where it was found with X-rays, which hardly see H and put it too near the atom that it is bonded to."], "notes_on_the_results": {"notes": ["DFT reaches this structure both by itself and after a learned potential has taken the relaxation's first steps. No distortion of lower symmetry was looked for, except any that an order of spins or orbitals brings, so the crystal may be unstable against one.", "The strongest bonds, judged by their lengths, form separate C₁₃H₁₀O₄S₂ groups, and the shortest contact between those is H–H at 2.19 Å. Between atoms other than H it is C–O at 3.21 Å.", "No moments survive from a start with parallel spins.", "The band gap is direct, at the zone-boundary point k = (0, 0, 0.5). Here k is in the reciprocal axes of the conventional cell."]}, "run_times": {"relaxation_and_ground_state": ["The learned potential PET-MAD, first guess at the structure, which DFT may not use (58 atoms): 43 s on 4 vCPUs (AMD EPYC).", "r²SCAN+rVV10 single point, 2 runs (58 atoms, 18 k-points, spin-polarised): 11 to 13 s each on 16 vCPUs (AMD EPYC).", "r²SCAN+rVV10 relaxation, 3 runs (58 atoms): from 16 s (12 k-points, 11 steps) to 45 s (64 k-points, 2 steps) on 16 vCPUs, summing to 82 s.", "r²SCAN+rVV10 single point with band energies, 2 runs (58 atoms, 18 k-points): 9 s (bands at 6 k-points) and 21 s (bands at 63 k-points) on 16 vCPUs (AMD EPYC).", "Together these used 39 vCPU-minutes."]}}